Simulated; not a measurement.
{"formula": "MgSiP2", "space_group": "I-42d", "property": "relaxed structure and ground state", "method": {"name": "AM05", "program": "VASP 6.6.1", "in_general": "The crystal is relaxed with density functional theory in VASP, a plane-wave PAW code, using AM05, a GGA functional, with spin. DFT starts from a learned potential's guess (PET-MAD or PET-OMat) where that lies near the starting structure, and from the starting structure too where the guess goes far. A few collinear magnetic orders are tried wherever a moment survives, and the relaxation keeps the starting symmetry unless such an order lowers it. All this is at 0 K, for perfectly ordered crystals, without zero-point energy, spin–orbit coupling, a Hubbard U or long-range dispersion forces. VASP gives the energies, forces and stresses, and our own optimiser moves the atoms and the cell, with the stress corrected for the finite cutoff."}, "structure": {"cell": {"a": 5.736, "c": 10.111}, "sites": [["Mg", "4a", 0, 0, 0], ["Si", "4b", 0, 0, 0.5], ["P", "8d", 0.2931, 0.25, 0.125]], "relaxed_in": "AM05", "starting_structure": "a calculated one from the Open Quantum Materials Database", "before_relaxation": {"space_group": "I-42d", "cell": {"a": 5.737, "c": 10.253}, "sites": [["Mg", "4a", 0, 0, 0], ["Si", "4b", 0, 0, 0.5], ["P", "8d", 0.2911, 0.25, 0.125]]}}, "values": {"volume_Å3_per_atom": 20.79, "density_g_per_cm3": 2.28, "formation_energy_eV_per_atom": -0.4, "band_gap_eV": 1.23, "least_direct_gap_eV": 1.23, "magnetic_order": "none"}, "notes_on_the_results": {"notes": ["Relaxed MgSiP₂: space group I-42d, 8 atoms in the primitive cell, 20.79 Å³ per atom, 2.28 g/cm³", "Neighbours: Mg has 4 P at 2.55 Å [MgP₄ tetrahedron, angles 104 to 120°]. Si has 4 P at 2.25 Å [SiP₄ tetrahedron]. P has 2 Si at 2.25 Å (116° apart) and 2 Mg at 2.55 Å. The shortest Mg–Mg distance is 3.82 Å, Mg–Si 3.82 Å and Si–Si 3.82 Å.", "Formation energy: −0.400 eV per atom, from hcp Mg (space group P6_3/mmc), Si (space group Fd-3m) and black P (space group Cmce; measured enthalpies start from red P or else from white P, which lies higher).", "Magnetism: no moments survive from a start with parallel spins.", "Band gap (AM05): 1.23 eV, direct, at Γ."]}, "run_times": {"this_calculation": ["VASP, AM05 single point, 2 runs (8 atoms): 21 s (32 k-points, spin-polarised, light settings) and 38 s (147 k-points) on 16 vCPUs (AMD EPYC).", "The learned potential PET-OMat, finite-difference Hessian to precondition DFT's relaxation (8 atoms): 11 s on 4 vCPUs (AMD EPYC).", "VASP, AM05 relaxation (8 atoms, 32 k-points, 3 steps): 22 s on 16 vCPUs (Intel Xeon).", "VASP, AM05 single point with band energies (8 atoms, 75 k-points, bands at 62 k-points): 31 s on 16 vCPUs (AMD EPYC).", "Together these used 31 vCPU-minutes."]}}